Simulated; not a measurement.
{"formula": "Fe2O3", "space_group": "R-3c", "property": "relaxed structure and ground state", "method": {"name": "PBEsol", "program": "dft", "in_general": "The crystal is relaxed with density functional theory in a plane-wave PAW code, using PBEsol, a GGA functional, with spin. DFT starts from a learned potential's guess (PET-MAD or PET-OMat) where that lies near the starting structure, and from the starting structure too where the guess goes far. A few collinear magnetic orders are tried wherever a moment survives, and the relaxation keeps the starting symmetry unless such an order lowers it. All this is at 0 K, for perfectly ordered crystals, without zero-point energy, spin–orbit coupling, a Hubbard U or long-range dispersion forces."}, "caution": "Some of these results are doubtful; see the notes after them.", "structure": {"cell": {"a": 4.92, "c": 13.645}, "sites": [["Fe", "12c", 0, 0, 0.1451], ["O", "18e", 0.3094, 0, 0.25]], "relaxed_in": "PBEsol", "starting_structure": "a measured one from the Crystallography Open Database", "before_relaxation": {"space_group": "R-3c", "cell": {"a": 5.036, "c": 13.747}, "sites": [["Fe", "12c", 0, 0, 0.1448], ["O", "18e", 0.3061, 0, 0.25]]}}, "values": {"volume_Å3_per_atom": 9.53, "density_g_per_cm3": 5.56, "formation_energy_eV_per_atom": -1.309, "band_gap_eV": 0.34, "least_direct_gap_eV": 0.36, "magnetic_order": "antiferromagnetic", "net_spin_moment_μB_per_formula_unit": 0.0, "largest_atomic_spin_moment_μB": 3.13}, "measured": ["Measured at an unlisted temperature: a = 5.036 Å and c = 13.747 Å (Maslen et al., Acta Crystallographica B, 1994; COD 2101167). The relaxed volume is 5.3% smaller. In the measured cell, the relaxed fractional coordinates put every atom within 0.02 Å of its measured place."], "notes_on_the_results": {"notes": ["Relaxed Fe₂O₃: space group R-3c, 10 atoms in the primitive cell, 9.53 Å³ per atom, 5.56 g/cm³", "Neighbours: Fe has 6 O (3 at 1.90 and 3 at 2.09 Å) [FeO₆ octahedron, uneven bonds, angles 78 to 102°]. O has 4 Fe (2 at 1.90 and 2 at 2.09 Å). The shortest Fe–Fe distance is 2.86 Å.", "Formation energy: −1.309 eV per atom, from hcp Fe (space group P6_3/mmc, antiferromagnetic in PBEsol, unlike the real metal; PBEsol puts this form 37 meV per atom lower than bcc Fe) and O₂ molecules.", "Magnetism: undecided, since the states that were compared may fill their orbitals differently. The results here are for the one that ends lowest, which is antiferromagnetic, with no net moment. Spins are opposed in all of the Fe–Fe pairs at 2.86 Å and in none at 2.90 Å. The moments within atomic spheres, whose radii are about 0.4 of each atom's shortest bond and so grow with it, are Fe ±3.13 μB.", "This is the lowest state found from 28 collinear starts. On one structure close to the final one, rougher runs with fewer k-points give the states these energies in meV per Fe, by the share of Fe–Fe pairs that are opposed: this order (all at 2.86 Å, none at 2.90 Å and all at 3.64 Å), −410; none at 2.86 Å, half at 2.90 Å and half at 3.64 Å, −269; all at 2.86 Å, all at 2.90 Å and none at 3.64 Å, −189; none at 2.86 Å, all at 2.90 Å and all at 3.64 Å, −140; parallel (2.1 μB on Fe), 0. With each relaxed and with the full k-points, this state lies 48 meV per Fe below parallel spins. The list leaves out further states, from −49 up. In the list, the states at −269, −189, −140 and 0 are metals.", "The starting symmetry leaves electrons in a partly filled degenerate level, which this order's lower symmetry splits. Parallel spins weren't found with it split alike, so the difference between the two isn't a coupling of spins alone, and isn't counted as one.", "Band gap (PBEsol): 0.34 eV, indirect, from a point near k = (0.11, 0.5, 0.12) to a point near k = (0.44, 0, 0.92). At their nearest, the two edges' k-points lie 0.17 Å⁻¹ apart. The least direct gap is 0.36 eV, at a point near k = (0.09, 0.51, 0.13). Here k is in the reciprocal axes of the conventional cell."]}, "run_times": {"this_calculation": ["PBEsol single point, 33 runs: from 4 s (10 atoms, 6×6×6 k-mesh, spin-polarised, light settings) to 28 s (10 atoms, 11×11×11 k-mesh, spin-polarised) on 4 vCPUs (Intel Xeon), summing to 6.2 min.", "PBEsol single point (40 atoms, 80 k-points, spin-polarised, light settings): 15 s on 16 vCPUs (Intel Xeon).", "PBEsol relaxation, 8 runs (spin-polarised): from 5 s (10 atoms, 6×6×6 k-mesh, 7 steps) to 51 s (40 atoms, 126 k-points, 8 steps) on 16 vCPUs, summing to 2.1 min.", "PBEsol single point, 2 runs (10 atoms, 6×6×6 k-mesh, spin-polarised, light settings): 17 to 57 s each on 4 vCPUs (Intel Xeon).", "PBEsol single point with band energies (10 atoms, 432 k-points, bands at 249 k-points, spin-polarised): 9 s on 16 vCPUs (Intel Xeon).", "PBEsol single point with band energies, 2 runs (10 atoms, 432 k-points, spin-polarised): 20 s (bands at 60 k-points) and 24 s (bands at 92 k-points) on 4 vCPUs (Intel Xeon).", "Together these used 72 vCPU-minutes."]}}